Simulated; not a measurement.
{"material": "HfO2 with Al on 6.25% of the cation sites and compensating vacancies on 1.56% of the O sites, as a (111) film at -2% biaxial strain", "wanted": "its permittivity, stiffness and piezoelectric constants", "series": ["Fluorite oxides with 2 Al on cation sites and 1 anion vacancy, in a cell of 32 formula units, as a (111) film at -2% strain: the host changes", "HfO2 with 2 Al on cation sites and 1 anion vacancy, in a cell of 32 formula units, as a (111) film: the strain changes", "HfO2 with 2 X on cation sites and 1 anion vacancy, in a cell of 32 formula units, as a (111) film at -2% strain: the element X changes", "HfO2 with 2n Al on cation sites and n anion vacancies, in a cell of 32 formula units, as a (111) film at -2% strain: the number n changes"], "method": "Plane-wave PAW DFT in our DFT code, at 0 K, in a neutral periodic cell of 32 formula units, Hf30Al2O63, with a smooth cutoff centred at 570 eV (510 in HSE06). Structures were searched with the learned potential PET-MAD, and relaxed on the forces of r²SCAN+rVV10. The cations are in one fixed quasi-random arrangement. Vacancies and guest anions are on the lowest sites that a search of each stress-free phase found. The search for the tetragonal phase leans against forms in which Hf and Zr lose their eighth bond, so such a form can lie lower. The film is a bulk cell with no surfaces, whose plane is held at this strain from the same composition's stress-free polar phase (positive is tensile). It can stretch and shear out of that plane. The other phases are clamped to that plane, each in the lowest of the orientations that fit it best. One that wasn't found may last in an orientation that fits less well. Values in r²SCAN, PBEsol and LDA are each relaxed again in that functional, on its own lattice. Gaps are between the last filled and the first empty level on four k-points that include Γ, after a search for lower electronic states, and HSE06's are on the r²SCAN+rVV10 structures. Optical permittivities and Born charges are by perturbation theory, on k-points that our DFT code refines. The ions' harmonic response, the stiffness and the Berry phases are by finite differences on the k-point (¼, ¼, ¼).", "definitions": "Permittivities are relative and at fixed strain, stiffnesses are at fixed field, and piezoelectric constants are the proper ones. All are those of one domain, with no part from moving walls, hopping defects or a change of phase. Axes 1, 2 and 3 are x, y and z, which lie along or near each cell's a, b and c. In the polar phase a is the long axis, and c points along the polarisation as counted from the fluorite structure. The tetragonal phase has a cell like the fluorite's, and its fourfold axis is that of its largest shift, which is usually a. d33f is along the normal of the film, with the plane across it clamped. A mean is a third of the trace. Stiffnesses are the slopes of the stress in the strained state, and C13 is that of σ3. The effective polar frequency is that at which one vibration with all the Born charges' strength would give the ions' part of the permittivity. The shifts are means along axis 3, for a field or a strain along it, and linearity is tested only there. Coordinations are Hoppe's effective ones.", "known_errors": ["Mean errors of r²SCAN+rVV10 against measurements at room temperature, with marks that were set beforehand: monoclinic and polar fluorites' static permittivity, 17% on 4 values (mark 25%); bulk yttria-stabilised zirconia's static permittivity, 21% on 4 values (mark 20%) and 44% on 1 change with doping, which misses; doped tetragonal and cubic films' static permittivity, 41% on 6 values (mark 25%), which misses; yttria-stabilised zirconia's optical permittivity, 9% on 1 value (mark 10%).", "For HfO2 and its alloys alone, the sizes were off by these amounts: static permittivity −31 to +145% (8 values).", "For ZrO2 and its alloys alone, the sizes were off by these amounts: static permittivity −11 to +27% (6 values); optical permittivity +9% (1 value).", "Laboratories differ by up to about half on these permittivities. Stiffnesses, piezoelectric constants, strained films and uncompensated vacancies weren't checked against measurements.", "Against denser k-meshes, in one or two doped cells, the semilocal permittivities, stiffnesses and e33 moved by 0.2% at most, and the shears' e by under 2%, but the one k-point splits tetragonal HfO2's two equal principal values by up to 6%.", "In 16 polar cells VASP, along our DFT code's patterns of shifts, differed on average by 2.9% in the ions' part of ε33, 3.7% in e33 and 0.6% in C33.", "In 3 doped hafnias, the standard deviation between two or three quasi-random arrangements was 0 to 2% in the monoclinic phase's mean static permittivity, 1 to 5% in the polar one's, 18 to 39% in the tetragonal one's and 7 to 43% in e33.", "In 5 doped zirconias, the standard deviation between two or three quasi-random arrangements was 0 to 1% in the monoclinic phase's mean static permittivity, 1 to 10% in the polar one's, 2 to 7% in the tetragonal one's and 3 to 32% in e33."], "doubts": ["Some of these results are doubtful; see the notes after them."], "phases": {"polar orthorhombic (Pca2₁)": {"mean_static_permittivity": {"r²SCAN+rVV10": 25.2, "r²SCAN": 25.3, "PBEsol": 27.6, "LDA": 32.4}, "static_permittivity_normal_to_the_film": {"r²SCAN+rVV10": 23.7, "r²SCAN": 24.3, "PBEsol": 25.4, "LDA": 25.6}, "static_permittivity_11_22_33": {"r²SCAN+rVV10": [18.3, 27.6, 29.9], "r²SCAN": [18.5, 28.2, 29.1], "PBEsol": [19.7, 31.0, 32.1], "LDA": [20.4, 37.5, 39.3]}, "mean_optical_permittivity": {"r²SCAN+rVV10": 4.61, "r²SCAN": 4.59, "PBEsol": 5.0, "LDA": 5.03}, "e33_C_per_m2": {"r²SCAN+rVV10": -1.18, "r²SCAN": -1.0, "PBEsol": -1.05, "LDA": -0.95}, "e31_C_per_m2": {"r²SCAN+rVV10": -0.57, "r²SCAN": -1.04, "PBEsol": -0.38, "LDA": 1.8}, "e32_C_per_m2": {"r²SCAN+rVV10": -1.48, "r²SCAN": -1.36, "PBEsol": -1.45, "LDA": -1.75}, "e15_C_per_m2": {"r²SCAN+rVV10": -0.06, "r²SCAN": -0.11, "PBEsol": -0.05, "LDA": 0.32}, "e24_C_per_m2": {"r²SCAN+rVV10": 1.78, "r²SCAN": 1.69, "PBEsol": 2.02, "LDA": 3.63}, "d33f_pm_per_V": {"r²SCAN+rVV10": -4.03, "r²SCAN": -5.14, "PBEsol": -3.16, "LDA": 5.01}, "C11_C22_C33_GPa": {"r²SCAN+rVV10": [357, 426, 434], "r²SCAN": [333, 420, 428], "PBEsol": [334, 406, 414], "LDA": [332, 431, 443]}, "C23_C13_C12_GPa": {"r²SCAN+rVV10": [146, 128, 148], "r²SCAN": [144, 116, 137], "PBEsol": [141, 123, 141], "LDA": [153, 144, 167]}, "C44_C55_C66_GPa": {"r²SCAN+rVV10": [46, 60, 64], "r²SCAN": [52, 56, 63], "PBEsol": [36, 54, 59], "LDA": [0, 49, 68]}, "gap_eV": {"r²SCAN+rVV10": 4.46, "r²SCAN": 4.49, "PBEsol": 3.98, "LDA": 4.0, "HSE06": 5.62}, "lattice_constants_A": {"r²SCAN+rVV10": [5.202, 4.999, 5.02], "r²SCAN": [5.226, 5.01, 5.034], "PBEsol": [5.197, 5.004, 5.022], "LDA": [5.136, 4.972, 4.984]}, "what_explains_them_in_r²SCAN+rVV10": {"angles_deg": [87.9, 88.1, 88.0], "volume_per_cation_site_A3": 32.57, "density_g_per_cm3": 10.222, "by_element": {"Al": {"coordination": 4.4, "bond_A": 1.84, "bader_charge_e": 2.59, "mean_born_charge_e": 3.29, "shift_against_O_pm_per_MV_per_cm": 0.7, "shift_against_O_pm_per_percent_of_strain": -1.22}, "Hf": {"coordination": 6.5, "bond_A": 2.114, "bader_charge_e": 2.72, "mean_born_charge_e": 5.15, "shift_against_O_pm_per_MV_per_cm": 1.13, "shift_against_O_pm_per_percent_of_strain": -0.83}, "O": {"coordination": 3.2, "bond_A": 2.094, "bader_charge_e": -1.38, "mean_born_charge_e": -2.56}}, "mean_stress_in_the_plane_GPa": -4.7, "anions'_mean_polar_shift_A": 0.182, "vacancies'_and_guest_anions'_sites": [{"what": "anion vacancy", "bonded_sites": ["Al", "Hf", "Hf"], "nearest_dopant_A": 2.1}], "effective_polar_frequency_per_cm": 274, "ions'_part_of_the_permittivity_33": {"linear": 25.2, "between fields of ±1 MV/cm": 25.5}, "with_the_ions_clamped": {"e33_C_per_m2": 0.47, "C33_GPa": 491}, "ions'_part_of_e33_C_per_m2": {"linear": -1.65, "between strains of ±0.5%": -1.66}}}, "tetragonal (P4₂/nmc)": {"orientation": "It has its fourfold axis at about 55° to the film's normal.", "mean_static_permittivity": {"r²SCAN+rVV10": 24.9, "r²SCAN": 25.8, "PBEsol": 26.4, "LDA": 25.4}, "static_permittivity_normal_to_the_film": {"r²SCAN+rVV10": 26.4, "r²SCAN": 27.6, "PBEsol": 28.3, "LDA": 27.3}, "static_permittivity's_principal_values": {"r²SCAN+rVV10": [18.8, 25.6, 30.3], "r²SCAN": [19.2, 26.2, 31.9], "PBEsol": [20.0, 26.9, 32.4], "LDA": [19.2, 25.7, 31.3]}, "mean_optical_permittivity": {"r²SCAN+rVV10": 4.61, "r²SCAN": 4.59, "PBEsol": 5.0, "LDA": 5.02}, "gap_eV": {"r²SCAN+rVV10": 4.7, "r²SCAN": 4.73, "PBEsol": 4.15, "LDA": 4.12, "HSE06": 5.87}, "lattice_constants_A": {"r²SCAN+rVV10": [5.165, 5.043, 5.032], "r²SCAN": [5.186, 5.056, 5.044], "PBEsol": [5.161, 5.045, 5.031], "LDA": [5.107, 5.001, 4.989]}, "share_of_Hf_and_Zr_with_eight_bonds_of_those_that_vacancies_allow": {"r²SCAN+rVV10": 0.27, "r²SCAN": 0.27, "PBEsol": 0.27, "LDA": 0.34}, "what_explains_them_in_r²SCAN+rVV10": {"angles_deg": [87.3, 88.4, 87.9], "volume_per_cation_site_A3": 32.69, "density_g_per_cm3": 10.186, "by_element": {"Al": {"coordination": 4.0, "bond_A": 1.787, "bader_charge_e": 2.58, "mean_born_charge_e": 3.09, "shift_against_O_pm_per_MV_per_cm": 0.48}, "Hf": {"coordination": 6.5, "bond_A": 2.118, "bader_charge_e": 2.73, "mean_born_charge_e": 5.16, "shift_against_O_pm_per_MV_per_cm": 0.96}, "O": {"coordination": 3.2, "bond_A": 2.092, "bader_charge_e": -1.38, "mean_born_charge_e": -2.55}}, "mean_stress_in_the_plane_GPa": -3.8, "anions'_mean_tetragonal_shift_along_a_b_c_A": [0.29, 0.01, 0.03], "vacancies'_and_guest_anions'_sites": [{"what": "anion vacancy", "bonded_sites": ["Al", "Hf", "Hf", "Hf"], "nearest_dopant_A": 2.1}], "effective_polar_frequency_per_cm": 275, "ions'_part_of_the_permittivity_33": {"linear": 23.0, "between fields of ±1 MV/cm": 23.1}}}, "monoclinic (P2₁/c)": {"orientation": "It has its long axis (when stress-free) at about 55° to the film's normal, its twofold axis at about 55° to the film's normal and the normal within its acute angle.", "mean_static_permittivity": {"r²SCAN+rVV10": 20.1, "r²SCAN": 20.3, "PBEsol": 20.8, "LDA": 20.1}, "static_permittivity_normal_to_the_film": {"r²SCAN+rVV10": 18.6, "r²SCAN": 18.8, "PBEsol": 19.6, "LDA": 19.0}, "static_permittivity's_principal_values": {"r²SCAN+rVV10": [14.4, 19.8, 26.2], "r²SCAN": [14.5, 20.2, 26.3], "PBEsol": [15.1, 20.5, 26.8], "LDA": [14.8, 19.7, 25.7]}, "mean_optical_permittivity": {"r²SCAN+rVV10": 4.48, "r²SCAN": 4.45, "PBEsol": 4.84, "LDA": 4.87}, "gap_eV": {"r²SCAN+rVV10": 4.45, "r²SCAN": 4.52, "PBEsol": 3.99, "LDA": 3.95, "HSE06": 5.63}, "lattice_constants_A": {"r²SCAN+rVV10": [5.001, 5.308, 5.134], "r²SCAN": [5.016, 5.327, 5.149], "PBEsol": [5.003, 5.31, 5.135], "LDA": [4.959, 5.256, 5.091]}, "what_explains_them_in_r²SCAN+rVV10": {"angles_deg": [83.4, 89.0, 86.8], "volume_per_cation_site_A3": 33.8, "density_g_per_cm3": 9.852, "by_element": {"Al": {"coordination": 5.0, "bond_A": 1.896, "bader_charge_e": 2.59, "mean_born_charge_e": 3.3, "shift_against_O_pm_per_MV_per_cm": 0.67}, "Hf": {"coordination": 6.3, "bond_A": 2.103, "bader_charge_e": 2.72, "mean_born_charge_e": 5.11, "shift_against_O_pm_per_MV_per_cm": 0.87}, "O": {"coordination": 3.2, "bond_A": 2.091, "bader_charge_e": -1.38, "mean_born_charge_e": -2.54}}, "mean_stress_in_the_plane_GPa": -3.1, "vacancies'_and_guest_anions'_sites": [{"what": "anion vacancy", "bonded_sites": ["Al", "Hf", "Hf"], "nearest_dopant_A": 2.1}], "effective_polar_frequency_per_cm": 311, "ions'_part_of_the_permittivity_33": {"linear": 20.7, "between fields of ±1 MV/cm": 20.8}}}}, "changes": {"from": "HfO2 with Al on 6.25% of the cation sites and compensating vacancies on 1.56% of the O sites, as a (111) film at 0% biaxial strain", "the polar phase's static permittivity normal to the film": {"r²SCAN+rVV10": -0.8, "r²SCAN": 0.1, "PBEsol": -0.6, "LDA": 1.1, "methods_agree_on_the_sign": "no"}, "the polar phase's e33, in C/m²": {"r²SCAN+rVV10": 0.37, "r²SCAN": 0.28, "PBEsol": 0.47, "LDA": 0.41, "methods_agree_on_the_sign": "yes"}, "the polar phase's d33 with its plane clamped, in pm/V": {"r²SCAN+rVV10": -0.28, "r²SCAN": -2.08, "PBEsol": 0.64, "LDA": 7.17, "methods_agree_on_the_sign": "no"}, "the tetragonal phase's static permittivity normal to the film, with its fourfold axis at about 55° to the film's normal": {"r²SCAN+rVV10": -2.9, "r²SCAN": -2.4, "PBEsol": -3.1, "LDA": -2.7, "methods_agree_on_the_sign": "yes", "note": "In at least one method the other case's tetragonal cell is far from its pure phase."}, "the monoclinic phase's static permittivity normal to the film, with its long axis (when stress-free) at about 55° to the film's normal, its twofold axis at about 55° to the film's normal and the normal within its acute angle": {"r²SCAN+rVV10": -2.5, "r²SCAN": -2.3, "PBEsol": -2.3, "LDA": -11.2, "methods_agree_on_the_sign": "yes", "note": "In at least one method the other case's monoclinic cell is far from its pure phase."}}, "r²SCAN+rVV10_structure_of_the_polar_phase": {"cell_A": [[10.401, 0.198, 0.173], [0.164, 9.995, 0.173], [0.164, 0.198, 10.037]], "fractional_positions": {"Al": "0.0094 0.0144 0.0045; 0.7607 0.4876 0.7255", "Hf": "0.9858 0.0005 0.5042; 0.0078 0.7735 0.7609; 0.0158 0.7715 0.2482; 0.9816 0.5018 0.0048; 0.9874 0.5027 0.5035; 0.0034 0.2614 0.7615; 0.0214 0.2566 0.2598; 0.7416 0.9812 0.7413; 0.7557 0.9888 0.2469; 0.7385 0.7268 0.9628; 0.7347 0.7498 0.4931; 0.7665 0.4858 0.2558; 0.7452 0.2617 0.9857; 0.7397 0.2598 0.5120; 0.5126 0.9978 0.0001; 0.4856 0.9922 0.4979; 0.5037 0.7434 0.7440; 0.5211 0.7522 0.2419; 0.4841 0.4870 0.0020; 0.4816 0.4919 0.5027; 0.5073 0.2523 0.7564; 0.5271 0.2580 0.2601; 0.2612 0.9921 0.7547; 0.2716 0.9960 0.2447; 0.2339 0.7550 0.9994; 0.2298 0.7620 0.5009; 0.2543 0.4915 0.7533; 0.2652 0.4906 0.2559; 0.2328 0.2546 0.0062; 0.2331 0.2596 0.5089", "O": "0.8507 0.8743 0.8687; 0.8809 0.8597 0.6184; 0.8596 0.8551 0.3677; 0.9133 0.9265 0.1261; 0.9119 0.6283 0.8569; 0.8169 0.5925 0.5857; 0.9288 0.5984 0.3293; 0.8205 0.5962 0.0927; 0.8438 0.3907 0.8615; 0.8848 0.3622 0.6253; 0.8693 0.3568 0.3785; 0.8902 0.3414 0.1186; 0.9131 0.1388 0.9089; 0.8335 0.1086 0.6129; 0.9214 0.1005 0.3364; 0.6011 0.8666 0.8656; 0.6317 0.8833 0.6156; 0.6119 0.8892 0.3633; 0.6635 0.8702 0.1118; 0.6696 0.6224 0.8105; 0.5618 0.6558 0.5647; 0.6789 0.6483 0.3287; 0.5702 0.6466 0.0671; 0.5969 0.3595 0.8920; 0.6374 0.3919 0.6402; 0.6174 0.3884 0.3843; 0.6431 0.3864 0.1301; 0.6638 0.1264 0.8567; 0.5788 0.1445 0.5939; 0.6813 0.1478 0.3537; 0.6256 0.1263 0.1113; 0.3545 0.8455 0.8656; 0.3815 0.8541 0.6183; 0.3641 0.8547 0.3694; 0.4079 0.8643 0.1157; 0.4205 0.5816 0.8234; 0.3139 0.5913 0.5762; 0.4309 0.5875 0.3204; 0.3176 0.5904 0.0785; 0.3532 0.3533 0.8771; 0.3827 0.3535 0.6290; 0.3684 0.3536 0.3812; 0.3925 0.3507 0.1303; 0.4260 0.0839 0.8287; 0.3250 0.0945 0.5808; 0.4337 0.0935 0.3255; 0.3465 0.1023 0.0769; 0.1008 0.9075 0.8887; 0.1336 0.8971 0.6317; 0.1104 0.8960 0.3791; 0.1610 0.8790 0.1361; 0.1685 0.6578 0.8315; 0.0639 0.6611 0.5872; 0.1759 0.6556 0.3335; 0.0635 0.6616 0.0809; 0.1005 0.3925 0.8786; 0.1310 0.3935 0.6317; 0.1166 0.3921 0.3801; 0.1375 0.3924 0.1294; 0.1728 0.1571 0.8351; 0.0700 0.1554 0.5911; 0.1823 0.1531 0.3411; 0.0884 0.1365 0.0996"}}, "notes_on_the_results": {"doubts": ["In every method the polar cell lies 34 to 39% of the way from the pure phase to the tetragonal phase, so its piezoelectric constants can be far from an undistorted one's.", "The polar phase's softest strain has a modulus of 88 GPa in r²SCAN+rVV10, 88 GPa in r²SCAN, 79 GPa in PBEsol and 48 GPa in LDA, so the constants d that involve it are uncertain.", "In every method the tetragonal cell has distorted with the cell's own period, and only 27 to 34% of the Hf and Zr that could have eight bonds keep them. That can halve its permittivity.", "In every method the monoclinic cell lies 25 to 33% of the way from the pure phase to the polar phase or the tetragonal phase, so its permittivity can be far from an undistorted one's."]}, "run_times": ["one phase's search with PET-MAD, and its r²SCAN+rVV10 relaxations in our DFT code, 6 runs (95 atoms): 929 to 3,244 s each on 4 vCPUs (AMD EPYC).", "one phase's r²SCAN+rVV10 relaxations in our DFT code as a clamped film, with starts and steps from PET-MAD, 3 runs (95 atoms): 126 to 447 s each on 8 vCPUs (AMD EPYC).", "r²SCAN+rVV10 relaxations and responses to fields and strains, for 3 phases, in our DFT code (95 atoms): 5,443 s on 16 vCPUs (Intel Xeon 6975P-C).", "the phases relaxed again in r²SCAN, in our DFT code, with steps from PET-MAD (95 atoms): 464 s on 8 vCPUs (Intel Xeon).", "r²SCAN relaxations and responses to fields and strains, for 3 phases, in our DFT code (95 atoms): 1,786 s on 16 vCPUs (AMD EPYC).", "the phases relaxed again in PBEsol, in our DFT code, with steps from PET-MAD (95 atoms): 376 s on 8 vCPUs (Intel Xeon).", "PBEsol relaxations and responses to fields and strains, for 3 phases, in our DFT code (95 atoms): 1,325 s on 16 vCPUs (AMD EPYC).", "the phases relaxed again in LDA, in our DFT code, with steps from PET-MAD (95 atoms): 426 s on 8 vCPUs (Intel Xeon).", "LDA relaxations and responses to fields and strains, for 3 phases, in our DFT code (95 atoms): 1,217 s on 16 vCPUs (AMD EPYC).", "HSE06 single points in our DFT code, with a search for lower electronic states (95 atoms): 2,600 s on 16 vCPUs (Intel Xeon)."]}